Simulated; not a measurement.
{"formula": "VSbSe4", "space_group": "C2/m", "property": "dielectric response", "method": {"name": "r²SCAN+U+rVV10 (U = 1 eV on V) finite displacements for the vibrations and the Born charges, by forces and Berry phases, and PBEsol+U (U = 2.4 eV on V) perturbation theory for the electronic permittivity, at 0 K, in its magnetic order and averaged over that order's domains", "program": "dft", "known_error": "In our tests on magnetic insulators, nearly all with a U, PBEsol's electronic permittivity on its own structures was typically 17% above the measured one (17 crystals, whose mean errors ran from 5 to 40%), and in CrN, where it stood in as it does here, both permittivities were about 35% above those of one measured film, but no tested crystal was made of layers or chains."}, "notes": ["The remaining notes are on the crystal's structure and ground state.", "The ground state's two gaps alone don't show whether spin–orbit coupling has inverted the bands.", "r²SCAN+rVV10 can choose the wrong magnetic order, or give one to a crystal that really has none."], "caution": "Some of these results are doubtful; see the notes after them.", "values": {"static_permittivity": null, "electronic_permittivity": null, "ionic_permittivity": null, "refractive_index": null, "principal_refractive_indices": null, "birefringence": null, "reflectance_below_the_gap": null, "electronic_polarisability_Å3_per_formula_unit": null, "static_permittivity_tensor": null, "electronic_permittivity_tensor": null, "born_charges_e": null, "infrared_active_frequencies_cm-1": null, "permittivity_that_each_adds": null, "other_optical_frequencies_cm-1": null, "highest_polar_longitudinal_frequency_cm-1": null}, "structure": {"cell": {"a": 12.345, "b": 3.654, "c": 6.561, "beta": 98.95}, "sites": [["V", "2a", 0, 0, 0], ["Sb", "2d", 0, 0.5, 0.5], ["Se", "4i", 0.1262, 0, 0.3465], ["Se", "4i", 0.3808, 0, 0.1223]], "relaxed_in": "r²SCAN+rVV10", "starting_structure": "a calculated one from the Alexandria database"}, "ground_state": {"method": "r²SCAN+rVV10", "program": "dft", "energy_above_hull_meV_per_atom": 14, "magnetic_order": "antiferromagnetic"}, "notes_on_the_results": {"notes": ["In r²SCAN+rVV10 the gap is under 0.3 eV, so the crystal was relaxed again in r²SCAN+U+rVV10, with a U of 1 eV on V. These results are for that crystal, and the structure that is given is the one from which it began. The new cell is 0.6% larger, and its gap on the k-mesh is 0.38 eV.", "The numbers that follow are only as calculated, and are too unsure to count as results. In PBEsol+U the least direct gap is only 0.21 eV, under our limit of 0.3 eV, below which the response to a field may not be converged. The response to a field didn't converge with the k-points of our usual mesh, and a run on a finer one gave no result. The DFT code puts the error of ε∞ at 8.2.", "Perturbation theory here doesn't take r²SCAN with spin, so the electronic permittivity is PBEsol+U's, on the same structure. HSE06 gave no electronic permittivity. The response to a field didn't converge with the k-points of our usual mesh, and no finer one was run. So PBEsol stood in for HSE06, with a U of 2.4 eV on V. In our tests PBEsol+U's value was 8 to 34% above HSE06's in seven magnets, and 81% in one with a narrow gap, so it doesn't compare well with another crystal's in HSE06.", "Electronic permittivity ε∞, with the ions held: 23.64 along b, and from 12.63 to 19.75 in the plane of a and c, with a mean of 18.67. Well below the gap and above the vibrations, the mean gives a refractive index of 4.321, and the birefringence is 1.308. Light that passes straight through the layers has indices of 4.395 and 4.862, which differ by 0.467.", "Born charges in e, as means over directions: V +2.63 (principal values +0.45, +1.49 and +5.96), Sb +3.99 (principal values +1.42, +5.15 and +5.40), Se1 −1.47 (principal values −2.18, −1.81 and −0.41), Se2 −1.85 (principal values −3.50, −1.36 and −0.68).", "Static permittivity, with the ions free and the cell held: 51.8 along b, and from 13.0 to 24.4 in the plane of a and c, with a mean of 29.7. For a field straight across the layers the static permittivity is 13.4. Of the 11.1 that the ions add to the mean permittivity, 4.01 comes from the vibration at 128 cm⁻¹ (kinetic energy 78% V and 14% Se), 2.73 from that at 159 cm⁻¹ (54% Se and 38% Sb) and 2.64 from that at 83 cm⁻¹ (67% Se and 29% Sb). The polar vibrations' mean frequency, weighted by what each adds and taken over inverse squares, is 117 cm⁻¹.", "Optical vibrations at Γ, without the longitudinal shift, in cm⁻¹: 83*, 90*, 126, 128*, 131*, 140, 145, 159*, 163, 170, 190, 194*, 202*, 272*, 284*. Those marked * are infrared-active. The lowest optical vibration's kinetic energy is 67% Se and 29% Sb, and the highest one's 56% V, 29% Se and 14% Sb. With the field that a long polar wave brings, the highest frequency in any direction is 286 cm⁻¹.", "Spin–orbit coupling may invert the bands, and these values, which leave it out, could then be far off.", "A comparison in PBEsol, with a U of 2.4 eV on V, without dispersion forces, on the crystal relaxed again, gave no result. In PBEsol+U the least direct gap is only 0.16 eV, under our limit of 0.3 eV, below which the response to a field may not be converged. That relaxation, and any run in PBEsol with phonons or Berry phases, count in this record's times, but not in its values.", "The remaining notes are on the crystal's structure and ground state.", "Calculated moments can open a gap as narrow as this crystal's in one that is really a metal, as r²SCAN's do in TaSe₂, though a real gap may also be wider."]}, "run_times": {"this_property": ["r²SCAN+U+rVV10 single point, 5 runs (12 atoms, spin-polarised): from 9 s (36 k-points) to 49 s (192 k-points) on 16 vCPUs (Intel Xeon), summing to 94 s.", "r²SCAN+U+rVV10 single point, 2 runs (12 atoms, 3×3×3 k-mesh, spin-polarised, light settings): 19 to 24 s each on 4 vCPUs (Intel Xeon).", "r²SCAN+U+rVV10 search for the lowest filling of the orbitals, 2 runs (12 atoms, 8 k-points, spin-polarised, light settings): 36 to 39 s each on 4 vCPUs (Intel Xeon).", "r²SCAN+U+rVV10 relaxation, 2 runs (12 atoms, spin-polarised): 28 s (150 k-points, 3 steps) and 30 s (64 k-points, 8 steps) on 16 vCPUs (Intel Xeon).", "r²SCAN+U+rVV10 single point with band energies, 3 runs (12 atoms, 150 k-points, spin-polarised): from 26 s (bands at 15 k-points) to 83 s (bands at 246 k-points) on 16 vCPUs (Intel Xeon), summing to 2.5 min.", "r²SCAN+U+rVV10 finite-difference Γ-point phonons with their ground state (12 atoms, 150 k-points, spin-polarised): 35 min on 16 vCPUs (Intel Xeon).", "r²SCAN+U+rVV10 single point with Berry-phase polarisation, 19 runs (12 atoms, 150 k-points, spin-polarised): 21 to 87 s each on 16 vCPUs, summing to 20 min.", "HSE06 single point (12 atoms, 36 k-points, spin-polarised): 8.3 min on 16 vCPUs (Intel Xeon).", "HSE06 DFPT permittivity and Born charges with their ground state (12 atoms, 36 k-points, spin-polarised): 60 min on 32 vCPUs (Intel Xeon).", "PBEsol+U single point, 12 runs (12 atoms, spin-polarised): from 5 s (3×3×3 k-mesh, light settings) to 28 s (36 k-points) on 4 vCPUs, summing to 3.0 min.", "PBEsol+U single point, 2 runs (12 atoms, spin-polarised): 21 s (192 k-points) and 22 s (150 k-points) on 16 vCPUs (Intel Xeon).", "PBEsol+U search for the lowest filling of the orbitals, 3 runs (12 atoms, 8 k-points, spin-polarised, light settings): 4 to 10 s each on 4 vCPUs, summing to 23 s.", "PBEsol+U single point with band energies, 6 runs (12 atoms, 150 k-points, spin-polarised): from 10 s (bands at 22 k-points) to 49 s (bands at 246 k-points) on 16 vCPUs, summing to 2.3 min.", "PBEsol+U DFPT permittivity and Born charges with their ground state, 2 runs (12 atoms, spin-polarised): 18 min (150 k-points, 10×10×10 k-mesh for the field's response in a reduced basis) and 34 min (512 k-points) on 32 vCPUs (Intel Xeon).", "PBEsol+U relaxation, 2 runs (12 atoms, spin-polarised): 29 s (150 k-points, 4 steps) and 31 s (64 k-points, 8 steps) on 16 vCPUs (Intel Xeon).", "Together these used 79 vCPU-hours."]}}